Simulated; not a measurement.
{"material": "amorphous SiO₂/largely crystalline HfO₂ with an oxide layer of 50% Al and 50% Dy", "family": "dipole layers between amorphous silica and largely crystalline hafnia", "design": {"dopant": "Al", "codopant": "Dy", "share": 50}, "added_cations_1e14_per_cm2": {"Al": 3.63, "Dy": 3.63}, "method": "Learned potentials made this structure. NEP89 quenched the two films, and PET-MAD relaxed them, and then, with every mass set to 25 u, melted the middle of the stack at 5000 K, held it at 3200 K for 4.5 ps, cooled it to 1400 K in 9 ps and then to 100 K, and relaxed it. r²SCAN in our DFT code at 500 eV (PAW, Γ point, dipole correction) then relaxed it for up to 12 steps, towards 0.12 eV/Å. Atoms tagged 0 stayed where the potentials put them, and those tagged 2 moved as one body. The undoped stacks' and crystalline oxides' values were calculated beforehand in our DFT code, with the same PAW files. A threshold shift is the vacuum step of a blank, which is the same stack with a layer of HfO₂, less this stack's. The learned potential is poor for open 4f shells, so it melted Y in place of Dy, and only the DFT relaxation tells the two apart. There Dy is trivalent, with its 4f electrons held in the core, so their levels are left out of the gap.", "check_against_measurements": "This method missed its check: for six elements, differences between mean shifts were 0.32 V off, where 0.25 was allowed and predicting no change gives 0.44. That supports a large change's direction, and not its size. The other quantities are unchecked. Measured with Al alone, in other stacks: +40 mV for each 10¹⁴/cm² (Suarez-Segovia et al., IEEE Electron Device Letters), and +0.12 V for 0.56 nm of its oxide (Zheng et al., IEEE Transactions on Electron Devices, 2022). Measured with Dy alone, in other stacks: about −0.25 V from a 1 nm cap, of which an unknown share reached the interface (Van Elshocht et al., Journal of Vacuum Science and Technology B 27, 209, 2009).", "limits": "There is no silicon channel, gate metal or fixed charge, and the layer was put at the interface by hand. The potentials have no explicit long-range electrostatics. PET-MAD's energies favour large dipoles more than r²SCAN's do, so it probably exaggerates differences between layers. The slab's free faces can set its gap. The melt's height is fixed by an assumed volume for each oxide, which the added thickness mostly repeats.", "note": "This is one small glass. Its step scatters from glass to glass by 0.6 to 1.2 V, depending on the layer, so only the mean of many is a prediction. A state's shares are as our DFT code divides it among the atoms, and another division would give other shares.", "caution": "Some of these results are doubtful; see the notes after them.", "zero_of_the_shifts": "The blank only adds HfO₂ to HfO₂, which should shift nothing, yet its vacuum step lies 0.26 ± 0.05 V from that of the stack with no layer, for an unknown cause. So the zero of these shifts is unsure by about that much, and those from the blank were mostly more negative than the measured ones. This layer's mean shift is negative from the blank and positive from the stack with no layer, so the calculation doesn't show which way it moves a threshold.", "threshold_shift_of_all_cells_V": {"mean": -0.203, "standard_error": 0.077, "cells": 127, "mean_from_the_stack_with_no_layer": 0.067}, "r2SCAN": {"vacuum_step_hafnia_less_silica_eV": -1.887, "slab_gap_eV": 3.396, "highest_filled_state_shares": {"O": 0.94, "Si": 0.0, "Hf": 0.01, "Dy": 0.0, "Al": 0.04}, "lowest_empty_state_shares": {"O": 0.4, "Si": 0.0, "Hf": 0.6, "Dy": 0.0, "Al": 0.0}, "threshold_shift_V": 0.046, "largest_force_left_eV_per_angstrom": 0.09, "dopants": {"Al": {"effective_coordination_number": 3.94, "oxygen_bond_angstrom": 1.774, "share_of_its_oxygens_on_Si": 0.21, "share_of_its_oxygens_on_Hf": 0.57}, "Dy": {"effective_coordination_number": 5.01, "oxygen_bond_angstrom": 2.259, "share_of_its_oxygens_on_Si": 0.63, "share_of_its_oxygens_on_Hf": 0.32}}, "Si_O_Si_bridges": 43, "oxygens_on_one_Si": 11, "O_O_bonds": 0}, "structure_from_the_learned_potentials": {"cell_angstrom": [10.5, 10.5, 29.0], "elements": "O Si O Si O O Si Si O Si O Si O O O O Si O O O O Si Si O O O Si O O O O O Si O O O O Si O O O O Si O O Si Si Si O O O Si O O Si O O O O O O Si Si O O O O O Si Si Si Si O Hf O O Hf O O O Hf Hf O O O Hf O Hf O Hf O O Hf O O O O Hf O O O O O Hf Hf O O Hf Hf O O Hf Hf O Hf O O Hf O O O O O O O O Hf O Hf O Hf O O O O O O Hf O O O Hf Hf Hf Dy O O Al Al O Dy Al O O Dy O O O Dy O O O O Al", "tags": "00111000011111000101011110011001010101110110101111110011011000000000001111222222211212111121222212111111212122222222212111122221112212121111211111111111111111111111", "positions_angstrom": [[10.264, 2.8, 5.602], [2.263, 7.018, 7.147], [6.668, 9.428, 13.917], [5.301, 4.055, 12.392], [4.084, 8.935, 10.113], [3.798, 2.827, 8.392], [10.419, 5.594, 7.642], [8.931, 3.667, 6.111], [3.517, 6.931, 6.144], [3.965, 0.173, 14.823], [5.72, 0.515, 10.921], [3.635, 2.821, 10.046], [8.861, 4.098, 11.865], [3.23, 1.35, 10.687], [2.628, 7.058, 8.727], [5.298, 7.05, 7.967], [6.586, 6.3, 8.56], [8.588, 1.441, 12.456], [7.691, 7.498, 8.625], [8.658, 6.698, 11.477], [1.378, 5.684, 6.963], [9.249, 2.552, 11.542], [2.879, 0.948, 12.242], [4.896, 3.435, 10.93], [1.698, 10.402, 12.461], [4.754, 1.205, 6.45], [3.985, 2.627, 6.787], [6.717, 8.73, 10.66], [0.36, 2.455, 11.633], [5.816, 10.239, 8.421], [1.142, 0.468, 6.232], [4.146, 0.406, 13.19], [9.658, 3.0, 8.672], [2.561, 2.47, 12.908], [2.437, 2.69, 6.239], [1.175, 4.687, 12.821], [10.167, 6.987, 8.419], [8.067, 5.408, 12.377], [6.648, 6.122, 10.146], [4.086, 5.001, 13.026], [7.506, 3.908, 5.325], [1.271, 8.138, 10.452], [5.596, 9.728, 10.005], [3.308, 9.922, 7.542], [8.961, 2.365, 9.954], [5.055, 7.336, 6.38], [0.113, 8.478, 9.262], [7.841, 7.611, 10.244], [8.521, 5.777, 13.861], [4.837, 7.712, 13.075], [9.28, 8.687, 10.124], [5.626, 8.323, 14.4], [1.452, 8.335, 6.638], [1.031, 9.946, 8.639], [2.914, 7.836, 10.112], [2.376, 3.768, 10.54], [5.306, 8.948, 6.156], [3.098, 6.765, 11.33], [6.497, 5.11, 12.398], [5.923, 6.235, 5.515], [10.247, 4.506, 8.824], [1.723, 9.815, 7.217], [6.281, 4.722, 6.086], [6.855, 5.044, 7.575], [4.933, 3.802, 6.158], [8.547, 2.899, 7.494], [9.44, 5.187, 6.421], [0.447, 2.175, 8.087], [0.943, 2.064, 6.518], [4.836, 10.209, 7.115], [1.6, 3.413, 11.938], [3.708, 6.616, 12.846], [2.442, 5.343, 18.021], [0.501, 9.565, 18.095], [0.562, 6.621, 23.612], [0.556, 9.063, 23.674], [9.311, 2.675, 23.251], [2.307, 6.67, 21.653], [4.057, 6.62, 23.61], [2.308, 1.422, 21.669], [2.307, 7.916, 23.242], [4.266, 4.346, 18.044], [7.544, 5.415, 20.04], [9.308, 9.395, 21.86], [2.115, 0.623, 17.813], [5.81, 2.675, 23.251], [0.016, 8.205, 19.363], [5.985, 2.911, 15.593], [7.248, 4.534, 16.063], [2.378, 6.762, 19.494], [5.805, 6.674, 21.652], [3.884, 2.757, 19.266], [0.56, 5.257, 22.135], [2.308, 4.14, 21.854], [7.559, 9.063, 23.675], [0.559, 3.819, 23.67], [1.614, 3.199, 16.503], [9.308, 7.918, 23.244], [3.871, 0.25, 19.994], [4.429, 8.081, 19.325], [7.598, 0.404, 20.065], [5.638, 0.137, 18.068], [5.875, 5.562, 18.093], [9.166, 6.828, 19.591], [4.058, 0.009, 22.151], [0.651, 2.912, 19.295], [9.311, 6.67, 21.656], [0.517, 4.462, 17.79], [7.56, 0.011, 22.154], [5.81, 4.145, 21.856], [7.56, 1.377, 23.628], [2.309, 2.672, 23.252], [0.558, 0.009, 22.152], [9.312, 4.141, 21.852], [7.562, 5.257, 22.133], [0.562, 1.376, 23.628], [4.057, 9.061, 23.672], [9.256, 1.599, 19.524], [4.06, 1.375, 23.627], [7.564, 1.704, 15.579], [4.039, 5.569, 19.992], [9.259, 2.995, 17.538], [4.23, 4.174, 16.044], [5.81, 9.399, 21.864], [7.562, 3.82, 23.666], [5.809, 1.426, 21.669], [5.808, 7.917, 23.242], [0.39, 8.885, 16.247], [5.953, 1.511, 19.425], [2.262, 8.439, 18.272], [4.058, 5.256, 22.135], [2.308, 9.395, 21.861], [7.561, 7.946, 19.363], [9.309, 1.422, 21.67], [4.436, 9.177, 15.291], [7.557, 6.622, 23.606], [9.39, 0.431, 17.87], [2.194, 1.725, 19.64], [0.666, 5.654, 19.896], [4.715, 1.33, 15.605], [4.058, 3.818, 23.668], [7.599, 4.284, 18.12], [3.955, 9.692, 18.321], [5.973, 6.864, 19.611], [0.545, 6.754, 12.293], [9.285, 5.447, 18.135], [2.448, 6.754, 13.836], [10.31, 7.282, 15.622], [9.034, 1.566, 16.468], [5.722, 2.899, 13.471], [6.587, 0.743, 12.82], [1.595, 1.486, 16.262], [8.723, 7.139, 16.225], [0.561, 0.345, 19.994], [0.444, 10.011, 14.161], [10.468, 7.904, 13.913], [5.931, 2.932, 17.753], [2.374, 0.355, 15.148], [2.345, 4.749, 14.905], [0.688, 5.737, 16.048], [7.62, 2.816, 19.562], [10.49, 1.186, 15.57], [6.116, 7.046, 15.208], [7.62, 6.164, 15.351]]}, "structure_after_r2SCAN": {"cell_angstrom": [10.5, 10.5, 29.0], "elements": "O Si O Si O O Si Si O Si O Si O O O O Si O O O O Si Si O O O Si O O O O O Si O O O O Si O O O O Si O O Si Si Si O O O Si O O Si O O O O O O Si Si O O O O O Si Si Si Si O Hf O O Hf O O O Hf Hf O O O Hf O Hf O Hf O O Hf O O O O Hf O O O O O Hf Hf O O Hf Hf O O Hf Hf O Hf O O Hf O O O O O O O O Hf O Hf O Hf O O O O O O Hf O O O Hf Hf Hf Dy O O Al Al O Dy Al O O Dy O O O Dy O O O O Al", "tags": "00111000011111000101011110011001010101110110101111110011011000000000001111222222211212111121222212111111212122222222212111122221112212121111211111111111111111111111", "positions_angstrom": [[10.264, 2.8, 5.602], [2.263, 7.018, 7.147], [6.402, 9.752, 13.997], [5.081, 4.338, 12.339], [4.089, 9.06, 10.07], [3.798, 2.827, 8.392], [10.419, 5.594, 7.642], [8.931, 3.667, 6.111], [3.517, 6.931, 6.144], [3.619, 0.495, 14.695], [5.786, 0.561, 10.95], [3.549, 2.993, 9.993], [8.434, 3.939, 12.036], [3.247, 1.514, 10.616], [2.628, 7.058, 8.727], [5.298, 7.05, 7.967], [6.586, 6.3, 8.56], [8.692, 1.283, 12.456], [7.691, 7.498, 8.625], [8.605, 6.593, 11.421], [1.378, 5.684, 6.963], [9.141, 2.55, 11.562], [2.744, 1.161, 12.121], [4.74, 3.744, 10.862], [1.518, 10.658, 12.215], [4.754, 1.205, 6.45], [3.985, 2.627, 6.787], [6.721, 8.732, 10.655], [0.231, 2.677, 11.661], [5.816, 10.239, 8.421], [1.142, 0.468, 6.232], [3.977, 0.604, 13.101], [9.658, 3.0, 8.672], [2.462, 2.702, 12.768], [2.437, 2.69, 6.239], [1.023, 4.955, 12.65], [10.167, 6.987, 8.419], [7.903, 5.431, 12.408], [6.616, 6.11, 10.135], [3.903, 5.276, 13.051], [7.506, 3.908, 5.325], [1.333, 8.195, 10.422], [5.626, 9.784, 10.018], [3.308, 9.922, 7.542], [8.916, 2.401, 9.962], [5.055, 7.336, 6.38], [0.139, 8.474, 9.25], [7.807, 7.58, 10.244], [8.367, 5.961, 13.84], [4.594, 8.053, 13.107], [9.346, 8.583, 10.216], [5.348, 8.653, 14.439], [1.452, 8.335, 6.638], [1.031, 9.946, 8.639], [2.971, 7.915, 10.048], [2.226, 3.892, 10.403], [5.306, 8.948, 6.156], [3.287, 6.83, 11.185], [6.298, 5.375, 12.459], [5.923, 6.235, 5.515], [10.247, 4.506, 8.824], [1.723, 9.815, 7.217], [6.281, 4.722, 6.086], [6.855, 5.044, 7.575], [4.933, 3.802, 6.158], [8.547, 2.899, 7.494], [9.44, 5.187, 6.421], [0.447, 2.175, 8.087], [0.943, 2.064, 6.518], [4.836, 10.209, 7.115], [1.481, 3.65, 11.837], [3.559, 6.889, 12.77], [2.169, 5.809, 17.611], [0.278, 9.937, 17.73], [0.291, 7.05, 23.212], [0.286, 9.492, 23.274], [9.04, 3.104, 22.851], [2.037, 7.099, 21.254], [3.786, 7.049, 23.211], [2.038, 1.852, 21.27], [2.037, 8.345, 22.843], [3.971, 4.792, 17.806], [7.293, 5.855, 19.678], [9.037, 9.824, 21.461], [1.805, 1.014, 17.424], [5.54, 3.104, 22.852], [-0.035, 8.445, 18.989], [5.63, 3.232, 15.428], [6.931, 4.816, 15.831], [2.043, 7.245, 19.072], [5.534, 7.103, 21.253], [3.502, 3.238, 18.973], [0.29, 5.687, 21.736], [2.038, 4.57, 21.454], [7.289, 9.492, 23.276], [0.288, 4.249, 23.27], [1.294, 3.57, 16.209], [9.038, 8.348, 22.844], [3.644, 0.674, 19.536], [4.212, 8.528, 18.846], [7.344, 0.758, 19.684], [5.496, 0.484, 17.71], [5.625, 5.94, 17.79], [8.913, 7.232, 19.171], [3.788, 0.439, 21.752], [0.35, 3.261, 18.942], [9.041, 7.1, 21.257], [0.253, 4.858, 17.512], [7.289, 0.44, 21.754], [5.54, 4.575, 21.457], [7.289, 1.807, 23.229], [2.038, 3.102, 22.852], [0.288, 0.439, 21.753], [9.042, 4.57, 21.452], [7.291, 5.686, 21.733], [0.291, 1.805, 23.228], [3.786, 9.49, 23.272], [8.995, 1.977, 19.122], [3.789, 1.804, 23.227], [7.212, 1.983, 15.237], [3.746, 6.049, 19.61], [8.889, 3.279, 17.247], [3.955, 4.527, 15.815], [5.539, 9.828, 21.464], [7.292, 4.249, 23.267], [5.539, 1.856, 21.27], [5.537, 8.346, 22.843], [0.034, 9.311, 15.91], [5.693, 1.829, 19.094], [2.058, 8.868, 17.8], [3.788, 5.686, 21.735], [2.037, 9.825, 21.461], [7.344, 8.365, 18.972], [9.039, 1.851, 21.271], [4.128, 9.542, 15.334], [7.286, 7.052, 23.207], [9.13, 0.76, 17.5], [1.923, 2.081, 19.237], [0.419, 5.977, 19.504], [4.266, 1.676, 15.541], [3.787, 4.247, 23.268], [7.305, 4.614, 17.886], [3.768, 10.097, 17.781], [5.718, 7.322, 19.22], [0.311, 7.046, 12.154], [8.995, 5.752, 17.817], [2.19, 7.109, 13.59], [9.968, 7.699, 15.338], [8.704, 1.887, 16.122], [5.453, 3.114, 13.345], [6.49, 1.025, 12.885], [1.256, 1.864, 15.886], [8.427, 7.524, 16.068], [0.277, 0.699, 19.619], [-0.018, 10.47, 13.693], [10.098, 8.3, 13.628], [5.613, 3.292, 17.545], [2.012, 0.67, 14.824], [2.072, 5.167, 14.764], [0.36, 6.164, 15.774], [7.348, 3.188, 19.326], [10.157, 1.617, 15.188], [5.836, 7.369, 15.228], [7.354, 6.469, 15.233]]}, "notes_on_the_results": {"known_limit": "Where our DFT code holds a lanthanide's 4f shell in the core, it uses pslibrary's PAW files with an added f projector. That projector was set by agreement with VASP, so a repeat in VASP isn't wholly independent. "}, "run_times": ["melt and quench of 2 cells with the learned potential PET-MAD, 64 runs (164 atoms): 2,225 to 6,183 s each on 4 vCPUs (AMD EPYC, Intel Xeon).", "r²SCAN relaxation in our DFT code, 128 runs (164 atoms): 113 to 864 s each on 16 vCPUs (AMD EPYC, Intel Xeon).", "HSE06 single point in our DFT code, 4 runs (164 atoms): 510 to 821 s each on 16 vCPUs (AMD EPYC, Intel Xeon)."]}